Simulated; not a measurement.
{"formula": "Sc2Mn3Ru", "space_group": "P6_3/mmc", "property": "magnetic ground state among collinear orders", "method": {"name": "r²SCAN", "program": "dft", "known_error": "On metals of V to Ni other than oxides and halides in our tests, it told rightly whether a magnet has a net moment or is an antiferromagnet in 82 of 96, made strong magnets' net moments 14% too large on average, and gave moments to 13 of 22 that have no magnetic order. Its competing phases and elements may have used any of our builds. Put on one zero, their energies agreed within 0.13 meV per atom in nine of ten, but about one magnetic run in fifty ended in another state."}, "notes": ["The moments are spins alone, and a site's is that within a sphere whose radius is about 0.4 of its atom's shortest bond.", "Plain r²SCAN's moments in the antiferromagnetic metals that we tested were about right where the measured ones are large, but 1 to 2 μB too high where those are about 2 μB or less. Plain r²SCAN also gives moments, small or large, to many metals that have no magnetic order.", "r²SCAN's large moments on Mn made several metals' volumes over 5% too large in our tests."], "caution": "Some of these results are doubtful; see the notes after them.", "values": {"magnetic_order": "antiferromagnetic", "kind_of_order_is_decided_in_this_method": false, "net_moment_μB_per_formula_unit": 0.0, "site_moments_μB": {"Sc": [0.1, -0.1], "Mn": [3.27, -3.27, 3.19, -3.19]}, "list_of_orders": [{"order": "spins opposed in 2/3 of the Mn–Mn pairs at 2.60 Å, none at 2.65 Å, all at 4.47 Å and 1/3 at 5.17 Å", "energy_meV_per_magnetic_atom": -194}, {"order": "spins opposed in 2/3 of the Mn–Mn pairs at 2.60 Å, 2/3 at 2.65 Å, 2/3 at 4.47 Å and 1/3 at 5.17 Å", "energy_meV_per_magnetic_atom": -192}, {"order": "spins opposed in 2/3 of the Mn–Mn pairs at 2.60 Å, 2/3 at 2.65 Å, 2/3 at 4.47 Å and none at 5.17 Å", "energy_meV_per_magnetic_atom": -190}, {"order": "the ground state's order (spins opposed in 2/3 of the Mn–Mn pairs at 2.60 Å, 2/3 at 2.65 Å, 1/3 at 4.47 Å and all at 5.17 Å)", "energy_meV_per_magnetic_atom": -182}, {"order": "parallel spins", "energy_meV_per_magnetic_atom": 0}]}, "structure": {"cell": {"a": 5.121, "c": 8.595}, "sites": [["Sc", "4f", "1/3", "2/3", 0.0616], ["Mn", "6h", 0.8302, 0.6604, 0.25], ["Ru", "2a", 0, 0, 0]], "relaxed_in": "r²SCAN", "starting_structure": "a calculated one from the Alexandria database"}, "ground_state": {"method": "r²SCAN", "program": "dft", "energy_above_hull_meV_per_atom": 3}, "notes_on_the_results": {"notes": ["By their coarse meshes of k-points, the list's energies can be several meV off.", "The magnetic order is undecided, since the lowest states are too close to rank with confidence. One of them has a net moment of 2.3 μB per formula unit, and the values are for another. Spins are opposed in 2/3 of the Mn–Mn pairs at 2.51 Å and in 2/3 at 2.61 Å. The spins form alternating (111) layers, 1.2 Å apart.", "This is the lowest state found from 15 collinear starts. The list's distances and energies, per Mn, are from rougher runs with fewer k-points, on the structure relaxed from parallel spins. With the two compared states relaxed and with the full k-points, this state lies 226 meV per Mn below parallel spins. The order that is lowest in the list ends 3.5 meV per Mn above this one. The list leaves out further states, from −177 up.", "By our own fit to the orders' energies, the Mn–Mn pairs at 2.60 Å favour opposed spins, yet this order has 1/3 of them parallel. So a non-collinear order, which this search leaves out, may be lower.", "In its magnetic order, a distortion strains the crystal by up to 2.7% and shifts atoms by up to 0.08 Å, which is averaged out in the structure that is given."]}}